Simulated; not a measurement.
{"formula": "NaSrScF6", "space_group": "P-31c", "property": "relaxed structure and formation energy", "method": {"name": "r²SCAN", "program": "dft", "known_error": "On oxides and halides in our tests, it missed measured formation enthalpies by 0.07 eV per atom and volumes by 1% on average. Its competing phases and elements may have used any of our builds. Put on one zero, their energies agreed within 0.13 meV per atom in nine of ten, but about one magnetic run in fifty ended in another state."}, "notes": ["A learned potential took the relaxation's first steps, and DFT finished it. No distortion of lower symmetry was looked for, except any that an order of spins or orbitals brings, so the crystal may be unstable against one.", "The hull is built from a list of measured and predicted phases of these elements, in the same method. Most of those were relaxed by a learned potential and then loosely by DFT, which in a few left the potential's cell as it was.", "In our tests the cohesive energies of 22 transition metals missed by 0.4 eV per atom on average, and a compound carries its elements' errors in proportion.", "The formation energy is relative to bcc Na, fcc Sr (ferromagnetic in r²SCAN, unlike the real metal; the moments lower that metal by about 8 meV per Sr atom), hcp Sc (ferromagnetic in r²SCAN, unlike the real metal; the moments lower that metal by about 40 meV per Sc atom) and F₂ molecules.", "Our list of phases has no other structure of this formula, so none was compared.", "The gap of a halide in r²SCAN is typically 25 to 35% too narrow, by our tests."], "structure": {"cell": {"a": 5.619, "c": 10.177}, "sites": [["Na", "2c", "1/3", "2/3", 0.25], ["Sr", "2b", 0, 0, 0], ["Sc", "2d", "2/3", "1/3", 0.25], ["F", "12i", 0.0335, 0.3693, 0.6394]], "relaxed_in": "r²SCAN", "before_relaxation": {"source": "a calculated one from the Alexandria database", "space_group": "P-31c", "cell": {"a": 5.715, "c": 10.228}, "sites": [["Na", "2c", "1/3", "2/3", 0.25], ["Sr", "2b", 0, 0, 0], ["Sc", "2d", "2/3", "1/3", 0.25], ["F", "12i", 0.0367, 0.3694, 0.6391]]}}, "values": {"formation_energy_eV_per_atom": -3.964, "energy_above_hull_meV_per_atom": 33, "cohesive_energy_eV_per_atom": 5.32, "band_gap_eV": 7.91, "gap_is_direct": false, "least_direct_gap_eV": 7.94, "density_g_per_cm3": 3.22, "volume_Å3_per_atom": 15.46, "magnetic_order": "none", "dimensions_of_bonding": 3, "is_polar": false, "nearest_neighbours_Å": {"Sc–F": 2.02, "Na–F": 2.27, "Sr–F": 2.44}, "neighbours": {"Na": "6 F at 2.27 Å [NaF₆ octahedron, angles 76 to 97°]", "Sr": "6 F at 2.44 Å [SrF₆ octahedron]", "Sc": "6 F at 2.02 Å [ScF₆ octahedron]", "F": "1 Sc at 2.02 Å, 1 Na at 2.27 Å and 1 Sr at 2.44 Å"}, "shortest_distances_of_other_pairs_Å": {"Na–Sc": 3.24}, "lowest_mixture_of_other_formulas": [{"formula": "Sr2ScF7", "space_group": "P2_1/c", "share_of_atoms": 0.556, "formation_energy_eV_per_atom": -4.275, "structure_is_from": "the Materials Project"}, {"formula": "Na3ScF6", "space_group": "P2_1/c", "share_of_atoms": 0.278, "formation_energy_eV_per_atom": -3.519, "structure_is_from": "the Materials Project"}, {"formula": "NaScF4", "space_group": "P3_1", "share_of_atoms": 0.167, "formation_energy_eV_per_atom": -3.865}], "energy_above_that_mixture_meV_per_atom": 33}, "notes_on_the_results": {"notes": ["Through its 6 F, Na shares edges with 3 Sc, and corners with 6 Sr. Through its 6 F, Sr shares corners with 6 Na and 6 Sc. Through its 6 F, Sc shares edges with 3 Na, and corners with 6 Sr.", "No moments survive from a start with parallel spins.", "The band gap is indirect, from a point near k = (0.33, 0, 0) to Γ. The least direct gap lies at Γ. Here k is in the reciprocal axes of the conventional cell."]}, "run_times": {"relaxation_and_ground_state": ["The learned potential PET-MAD, first guess at the structure, which DFT may not use (18 atoms): 8 s on 4 vCPUs (AMD EPYC).", "r²SCAN single point, 2 runs (18 atoms): 16 s (48 k-points, spin-polarised) and 20 s (196 k-points) on 4 vCPUs (Intel Xeon).", "r²SCAN relaxation (18 atoms, 48 k-points, 4 steps): 15 s on 4 vCPUs (Intel Xeon).", "r²SCAN single point with band energies, 2 runs (18 atoms, 48 k-points): 21 s (bands at 36 k-points) and 22 s (bands at 35 k-points) on 4 vCPUs (Intel Xeon).", "Together these used 6.8 vCPU-minutes."]}}